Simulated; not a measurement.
{"formula": "Pd6In2Bi", "space_group": "P-62m", "property": "electric field gradients and quadrupole couplings", "method": {"name": "r²SCAN", "program": "our DFT code", "known_error": "In our tests on 74 crystals, 83 quadrupole couplings of various elements lay typically 10% from the measured ones, and within 25% four times in five, though small ones can be far off."}, "notes": ["The gradients are for atoms at rest. Vzz is the tensor's principal value of largest size. A coupling is the size of eQVzz/h, for the isotope's tabulated quadrupole moment Q (Stone, IAEA, INDC(NDS)-0833, 2021, and for Bi arXiv:2503.19488). A site's number counts its element's sites in the structure's order. The gradients are calculated with harder PAW data than usual, which can change the gradients at elements other than Bi by about a tenth.", "Spin–orbit coupling is left out, which can move the gradients at and beside In and Bi. In our tests it moved some heavy elements' by next to nothing, and Bi's in Bi₂Se₃ by over half."], "caution": "Some of these results are doubtful; see the notes after them.", "values": {"sites": {"Pd1": {"Vzz_1e21_V_per_m2": -3.23, "asymmetry": 0.8, "isotope": "105Pd", "quadrupole_coupling_size_MHz": 51.6, "highest_NQR_line_MHz": 14.1}, "Pd2": {"Vzz_1e21_V_per_m2": 4.06, "asymmetry": 0.87, "isotope": "105Pd", "quadrupole_coupling_size_MHz": 64.8, "highest_NQR_line_MHz": 17.5}, "In": {"Vzz_1e21_V_per_m2": 14.0, "asymmetry": 0.0, "isotope": "115In", "quadrupole_coupling_size_MHz": 261, "highest_NQR_line_MHz": 43.5}, "Bi": {"Vzz_1e21_V_per_m2": 27.3, "asymmetry": 0.0, "Vzz_axis": "along c", "isotope": "209Bi", "quadrupole_coupling_size_MHz": 278, "highest_NQR_line_MHz": 46.4}}}, "structure": {"cell": {"a": 7.543, "c": 3.196}, "sites": [["Pd", "3f", 0.2985, 0, 0], ["Pd", "3g", 0.6223, 0, 0.5], ["In", "2c", "1/3", "2/3", 0], ["Bi", "1b", 0, 0, 0.5]], "relaxed_in": "r²SCAN", "starting_structure": "a calculated one from the Alexandria database"}, "ground_state": {"method": "r²SCAN", "program": "our DFT code", "energy_above_hull_meV_per_atom": 85, "magnetic_order": "none"}, "notes_on_the_results": {"notes": ["By Löwdin's projections, Bi's p orbital along the axis of Vzz holds 0.95 electrons, and the two across it 1.10 each on average. These counts move charge from anions to cations, so they compare only between sites with like neighbours, and to about 0.03 electron. In our tests an imbalance of under 0.2 electron followed the gradient poorly.", "The gradient at Pd1 and Pd2 is what is left of large parts that cancel. In our repeats of gradients over 0.3 × 10²¹ V/m² that passed our other checks, our DFT code's and VASP's sizes differed by over a quarter at 3 of 36 sites of Pd and 12 of 55 of Pt.", "At Pd1, Pd2 and In, a coarser mesh of k-points may change the gradient by up to a quarter, or by 0.04 × 10²¹ V/m² where it is small.", "Where the asymmetry is near 1, Vzz's sign and axis say little."]}, "run_times": {"this_property": ["Our DFT code, r²SCAN single point with electric field gradients (9 atoms, 3,146 k-points, 800 eV cutoff): 70 s on 16 vCPUs (Intel Xeon).", "Our DFT code, r²SCAN single point with electric field gradients (9 atoms, 1,620 k-points, 800 eV cutoff): 3.2 min on 4 vCPUs (Intel Xeon).", "Our DFT code, r²SCAN single point (9 atoms, 784 k-points): 60 s on 4 vCPUs (Intel Xeon).", "Together these used 36 vCPU-minutes."]}}